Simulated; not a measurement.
{"formula": "MgHgS2", "space_group": "R3m", "property": "Pockels effect", "method": {"name": "r²SCAN perturbation theory for χ⁽²⁾, the Raman tensors, the Born charges and the vibrations at Γ, in a clamped cell at 0 K and at low optical frequency", "program": "The DFT code, with our own scripts for combining those by Veithen, Gonze and Ghosez's formula", "known_error": "In our tests on three crystals whose gaps in r²SCAN are under 1.5 eV, CdSe's r was 0.9 times the measured one, GaAs's 1.4 times, and CuCl's had the wrong sign."}, "notes": ["r is in Voigt's notation, with x along a and z along c. Symmetry gives the entries that aren't listed, and all change sign in the inverted crystal.", "Each largest value is over all polarisations of the light and directions of the field. The field's sense, which isn't given, is the one that makes r positive, and its parts' signs follow that.", "A field E changes the refractive index n by −n³rE/2.", "The tests that give the known error had no compound of Hg.", "The values leave out spin–orbit coupling."], "caution": "The crystal's structure or ground state is in some doubt; see the notes after the results.", "structure": {"cell": {"a": 4.107, "c": 19.958}, "sites": [["Mg", "3a", 0, 0, 0], ["Hg", "3a", 0, 0, 0.4967], ["S", "3a", 0, 0, 0.3685], ["S", "3a", 0, 0, 0.8772]], "relaxed_in": "r²SCAN", "starting_structure": "a calculated one from the Alexandria database"}, "values": {"largest_r_pm_per_V": 9.81, "largest_n3r_pm_per_V": 142, "largest_n3r_over_the_permittivity_along_the_field_pm_per_V": 11.5, "of_the_largest_r": {"light_polarised": "at θ = 72° from z and φ = −30° from x", "field": "at θ = 75° from z and φ = −30° from x", "electrons_part_pm_per_V": 3.09, "ions_part_pm_per_V": 6.72, "clamped_permittivity_along_the_field": 12.6, "vibrations_that_give_most": [{"frequency_cm-1": 44, "part_pm_per_V": 5.23, "kinetic_energy": "44% on S, 34% on Mg and 22% on Hg"}, {"frequency_cm-1": 201, "part_pm_per_V": 0.89, "kinetic_energy": "90% on S"}]}, "of_the_largest_n3r_over_the_permittivity": {"light_polarised": "at θ = 76° from z and φ = −30° from x", "field": "at θ = 63° from z and φ = −30° from x", "refractive_index": 2.441, "r_pm_per_V": 9.59, "electrons_part_pm_per_V": 2.96, "ions_part_pm_per_V": 6.62, "clamped_permittivity_along_the_field": 12.1, "vibrations_that_give_most": [{"frequency_cm-1": 44, "part_pm_per_V": 4.6, "kinetic_energy": "44% on S, 34% on Mg and 22% on Hg"}, {"frequency_cm-1": 201, "part_pm_per_V": 0.9, "kinetic_energy": "90% on S"}]}, "r_pm_per_V": {"r22": -8.18, "r51": -3.57, "r33": 3.21, "r13": -3.07}, "electrons_parts_pm_per_V": {"r22": -3.23, "r51": -0.42, "r33": 2.87, "r13": -0.39}, "ions_parts_pm_per_V": {"r22": -4.95, "r51": -3.14, "r33": 0.33, "r13": -2.69}, "refractive_indices_for_light_polarised": {"across c": 2.448, "along c": 2.34}}, "ground_state": {"method": "r²SCAN", "program": "dft", "energy_above_hull_meV_per_atom": 40, "magnetic_order": "none"}, "notes_on_the_results": {"notes": ["The electrons' response keeps r²SCAN's own gap, which is about 1.1 eV on its k-mesh, though a mesh can miss the band edges. The cell is clamped, as above its acoustic resonances, so the part that a piezoelectric strain adds is left out.", "An assumed error of 0.06 eV/Å² in the force constants could change the largest r by about 1.27 pm/V.", "The product n³r is largest for about the same light and field as r.", "An assumed error of 0.06 eV/Å² in the force constants could change the r in the largest n³r over the permittivity by about 1.12 pm/V.", "The remaining notes are on the crystal's structure and ground state.", "Another structure of this formula, one from Alexandria in space group Pna2_1, lies 5 meV per atom below the crystal.", "Without spin–orbit coupling, a narrow gap in r²SCAN of a compound of Sb, Te, Hg or Tl can be too wide as well as too narrow."]}, "run_times": {"this_property": ["r²SCAN DFPT Raman tensors and χ⁽²⁾ with their ground state (4 atoms, 6×6×6 k-mesh, 12×12×12 k-mesh for the density and further k-points of its own for the field's response): 3.4 min on 16 vCPUs (AMD EPYC).", "r²SCAN DFPT Γ-point phonons, permittivity and Born charges with their ground state (4 atoms, 256 k-points, 864-point k-mesh for the density and further k-points of its own for the field's response): 31 s on 16 vCPUs (AMD EPYC).", "Together these used 62 vCPU-minutes."]}}